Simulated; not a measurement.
{"series": "Core levels after adsorption of pyridine on hydroxylated crystalline oxides", "what_changes": "the oxide", "about": "These values are gathered from the members' own records, and the series may have further members that aren't given here. A pair of members is compared in the methods that have both. The methods disagree on it if two put it in opposite orders, each by more than any stated margin, and it's otherwise too close to tell if one is within that margin. Signs are counted likewise. A percentage is null where the mean size is within the margin. Agreement between methods doesn't show that they're right.", "quantities": [{"quantity": "N 1s binding energy from the clean face's vacuum level, in eV", "methods_and_checks": ["Plane-wave PAW DFT in VASP 6.6.1, as the difference of total energies with and without a core hole, corrected on a surface for the hole's periodic images. Each functional takes the same structure, which r²SCAN+rVV10 in our DFT code relaxed, mostly from a learned potential's proposal. Each element's binding energies are tied to one measured line, so the functionals' agreement on their size shows little, and it's their changes between members that test them. The runs have a frozen core, and on our test molecules r²SCAN's 2p shifts of Al, Si, P and S were on average 6 to 7% larger than all-electron PySCF's, by up to 0.6 eV, and some metals' were off by as large a share or more. A small shift whose initial- and final-state parts nearly cancel can be off by a larger one. A member with unlike atoms of an element gives the sort that its note names. Unless the quantity names an element, that atom can be of another element from one member to the next, as the one that binds comes first. Outside metals each face has its own zero, its vacuum level, so a change of binding energy between faces includes that of their potentials, and spectra wouldn't show it as it stands. Members can differ in their site and coverage, and their own records have the known errors."], "members": [{"member": "α-cristobalite SiO₂(101) with 4.9 single silanols per nm²", "note": "1s of N in pyridine (which has no bond to the surface), bonded to 2 C; its sort is unchecked against measurements", "r²SCAN": 405.05, "HSE06": 405.09, "PBEsol": 405.13}, {"member": "hydroxylated anatase TiO₂(001), with 4.7 terminal OH per nm²", "note": "1s of N in pyridine, bonded to 2 C, and to Ti of the surface", "r²SCAN": 405.0, "HSE06": 405.11, "PBEsol": 405.04}, {"member": "hydroxylated wurtzite ZnO(0001), with 5.6 bridging OH per nm²", "note": "1s of N in pyridine, bonded to 2 C, and to Zn of the surface; its own record has a doubt. Its energy was slow to settle, probably as electrons drifted into a level that the hole pulls down, so every functional's value may include some or all of that transfer.", "HSE06": 403.77, "PBEsol": 403.64}, {"member": "hydroxylated monoclinic ZrO₂(-111), with 4.5 bridging OH per nm²", "note": "1s of N in pyridine, bonded to 2 C, and to Zr of the surface; its sort is unchecked against measurements", "r²SCAN": 404.51, "HSE06": 404.58, "PBEsol": 404.57}, {"member": "hydroxylated hexagonal La₂O₃(0001), with 10.0 OH per nm²", "note": "1s of N in pyridine, bonded to 2 C, and to La of the surface; its own record has a doubt; its sort is unchecked against measurements. Its energy was slow to settle, as La₂O₃'s is without a hole too.", "r²SCAN": 403.72, "HSE06": 403.84, "PBEsol": 403.78}, {"member": "hydroxylated monoclinic HfO₂(-111), with 2.3 terminal OH and 2.3 bridging OH per nm²", "note": "1s of N in pyridine, bonded to 2 C, and to Hf of the surface; its sort is unchecked against measurements", "r²SCAN": 405.13, "HSE06": 405.22, "PBEsol": 405.18}]}, {"quantity": "shift from free pyridine's N bonded to 2 C, in eV", "methods_and_checks": ["Plane-wave PAW DFT in VASP 6.6.1, as the difference of total energies with and without a core hole, corrected on a surface for the hole's periodic images. Each functional takes the same structure, which r²SCAN+rVV10 in our DFT code relaxed, mostly from a learned potential's proposal. Each element's binding energies are tied to one measured line, so the functionals' agreement on their size shows little, and it's their changes between members that test them. The runs have a frozen core, and on our test molecules r²SCAN's 2p shifts of Al, Si, P and S were on average 6 to 7% larger than all-electron PySCF's, by up to 0.6 eV, and some metals' were off by as large a share or more. A small shift whose initial- and final-state parts nearly cancel can be off by a larger one. A member with unlike atoms of an element gives the sort that its note names. Unless the quantity names an element, that atom can be of another element from one member to the next, as the one that binds comes first. Outside metals each face has its own zero, its vacuum level, so a change of binding energy between faces includes that of their potentials, and spectra wouldn't show it as it stands. Members can differ in their site and coverage, and their own records have the known errors."], "members": [{"member": "α-cristobalite SiO₂(101) with 4.9 single silanols per nm²", "note": "1s of N in pyridine (which has no bond to the surface), bonded to 2 C; counted from free pyridine's N bonded to 2 C; its sort is unchecked against measurements", "r²SCAN": 0.47, "HSE06": 0.47, "PBEsol": 0.44}, {"member": "hydroxylated anatase TiO₂(001), with 4.7 terminal OH per nm²", "note": "1s of N in pyridine, bonded to 2 C, and to Ti of the surface; counted from free pyridine's N bonded to 2 C", "r²SCAN": 0.42, "HSE06": 0.5, "PBEsol": 0.36}, {"member": "hydroxylated wurtzite ZnO(0001), with 5.6 bridging OH per nm²", "note": "1s of N in pyridine, bonded to 2 C, and to Zn of the surface; counted from free pyridine's N bonded to 2 C; its own record has a doubt. Its energy was slow to settle, probably as electrons drifted into a level that the hole pulls down, so every functional's value may include some or all of that transfer.", "HSE06": -0.84, "PBEsol": -1.04}, {"member": "hydroxylated monoclinic ZrO₂(-111), with 4.5 bridging OH per nm²", "note": "1s of N in pyridine, bonded to 2 C, and to Zr of the surface; counted from free pyridine's N bonded to 2 C; its sort is unchecked against measurements", "r²SCAN": -0.08, "HSE06": -0.04, "PBEsol": -0.12}, {"member": "hydroxylated hexagonal La₂O₃(0001), with 10.0 OH per nm²", "note": "1s of N in pyridine, bonded to 2 C, and to La of the surface; counted from free pyridine's N bonded to 2 C; its own record has a doubt; its sort is unchecked against measurements. Its energy was slow to settle, as La₂O₃'s is without a hole too.", "r²SCAN": -0.86, "HSE06": -0.78, "PBEsol": -0.9}, {"member": "hydroxylated monoclinic HfO₂(-111), with 2.3 terminal OH and 2.3 bridging OH per nm²", "note": "1s of N in pyridine, bonded to 2 C, and to Hf of the surface; counted from free pyridine's N bonded to 2 C; its sort is unchecked against measurements", "r²SCAN": 0.55, "HSE06": 0.6, "PBEsol": 0.5}]}, {"quantity": "C 1s binding energy from the clean face's vacuum level, in eV", "methods_and_checks": ["Plane-wave PAW DFT in VASP 6.6.1, as the difference of total energies with and without a core hole, corrected on a surface for the hole's periodic images. Each functional takes the same structure, which r²SCAN+rVV10 in our DFT code relaxed, mostly from a learned potential's proposal. Each element's binding energies are tied to one measured line, so the functionals' agreement on their size shows little, and it's their changes between members that test them. The runs have a frozen core, and on our test molecules r²SCAN's 2p shifts of Al, Si, P and S were on average 6 to 7% larger than all-electron PySCF's, by up to 0.6 eV, and some metals' were off by as large a share or more. A small shift whose initial- and final-state parts nearly cancel can be off by a larger one. A member with unlike atoms of an element gives the sort that its note names. Unless the quantity names an element, that atom can be of another element from one member to the next, as the one that binds comes first. Outside metals each face has its own zero, its vacuum level, so a change of binding energy between faces includes that of their potentials, and spectra wouldn't show it as it stands. Members can differ in their site and coverage, and their own records have the known errors."], "members": [{"member": "α-cristobalite SiO₂(101) with 4.9 single silanols per nm²", "note": "1s of C in pyridine (which has no bond to the surface), bonded to H, N and C; its sort is unchecked against measurements", "r²SCAN": 291.45, "HSE06": 291.5, "PBEsol": 291.45}, {"member": "hydroxylated anatase TiO₂(001), with 4.7 terminal OH per nm²", "note": "1s of C in pyridine, bonded to H, N and C", "r²SCAN": 291.22, "HSE06": 291.34, "PBEsol": 291.21}, {"member": "hydroxylated wurtzite ZnO(0001), with 5.6 bridging OH per nm²", "note": "1s of C in pyridine, bonded to H, N and C; its own record has a doubt. Its energy was slow to settle, probably as electrons drifted into a level that the hole pulls down, so every functional's value may include some or all of that transfer.", "r²SCAN": 289.78, "HSE06": 290.05, "PBEsol": 289.78}, {"member": "hydroxylated monoclinic ZrO₂(-111), with 4.5 bridging OH per nm²", "note": "1s of C in pyridine, bonded to H, N and C; its sort is unchecked against measurements", "r²SCAN": 290.72, "HSE06": 290.82, "PBEsol": 290.71}, {"member": "hydroxylated hexagonal La₂O₃(0001), with 10.0 OH per nm²", "note": "1s of C in pyridine, bonded to H, N and C; its own record has a doubt; its sort is unchecked against measurements. Its energy was slow to settle, as La₂O₃'s is without a hole too.", "r²SCAN": 290.23, "HSE06": 290.35, "PBEsol": 290.2}, {"member": "hydroxylated monoclinic HfO₂(-111), with 2.3 terminal OH and 2.3 bridging OH per nm²", "note": "1s of C in pyridine, bonded to H, N and C; its sort is unchecked against measurements", "r²SCAN": 291.36, "HSE06": 291.46, "PBEsol": 291.35}], "agreement": {"margin": 0.1, "all methods": {"on_each_member's_sign": {"agree": 6, "disagree": 0}, "on_each_pair's_order": {"agree": 14, "disagree": 0, "too_close_to_tell": 1}}, "HSE06 against r²SCAN": {"on_each_member's_sign": {"agree": 6, "disagree": 0}, "on_each_pair's_order": {"agree": 14, "disagree": 0, "too_close_to_tell": 1}, "mean_difference": 0.127, "mean_absolute_difference_as_percent_of_the_mean_size": 0.0, "mean_absolute_difference_in_changes_between_members_as_percent_of_their_mean_size": 9.6}, "PBEsol against r²SCAN": {"on_each_member's_sign": {"agree": 6, "disagree": 0}, "on_each_pair's_order": {"agree": 14, "disagree": 0, "too_close_to_tell": 1}, "mean_difference": -0.01, "mean_absolute_difference_as_percent_of_the_mean_size": 0.0, "mean_absolute_difference_in_changes_between_members_as_percent_of_their_mean_size": 1.5}}}, {"quantity": "shift from free pyridine's C bonded to H, N and C, in eV", "methods_and_checks": ["Plane-wave PAW DFT in VASP 6.6.1, as the difference of total energies with and without a core hole, corrected on a surface for the hole's periodic images. Each functional takes the same structure, which r²SCAN+rVV10 in our DFT code relaxed, mostly from a learned potential's proposal. Each element's binding energies are tied to one measured line, so the functionals' agreement on their size shows little, and it's their changes between members that test them. The runs have a frozen core, and on our test molecules r²SCAN's 2p shifts of Al, Si, P and S were on average 6 to 7% larger than all-electron PySCF's, by up to 0.6 eV, and some metals' were off by as large a share or more. A small shift whose initial- and final-state parts nearly cancel can be off by a larger one. A member with unlike atoms of an element gives the sort that its note names. Unless the quantity names an element, that atom can be of another element from one member to the next, as the one that binds comes first. Outside metals each face has its own zero, its vacuum level, so a change of binding energy between faces includes that of their potentials, and spectra wouldn't show it as it stands. Members can differ in their site and coverage, and their own records have the known errors."], "members": [{"member": "α-cristobalite SiO₂(101) with 4.9 single silanols per nm²", "note": "1s of C in pyridine (which has no bond to the surface), bonded to H, N and C; counted from free pyridine's C bonded to H, N and C; its sort is unchecked against measurements", "r²SCAN": 0.11, "HSE06": 0.11, "PBEsol": 0.06}, {"member": "hydroxylated anatase TiO₂(001), with 4.7 terminal OH per nm²", "note": "1s of C in pyridine, bonded to H, N and C; counted from free pyridine's C bonded to H, N and C", "r²SCAN": -0.11, "HSE06": -0.06, "PBEsol": -0.19}, {"member": "hydroxylated wurtzite ZnO(0001), with 5.6 bridging OH per nm²", "note": "1s of C in pyridine, bonded to H, N and C; counted from free pyridine's C bonded to H, N and C; its own record has a doubt. Its energy was slow to settle, probably as electrons drifted into a level that the hole pulls down, so every functional's value may include some or all of that transfer.", "r²SCAN": -1.56, "HSE06": -1.35, "PBEsol": -1.61}, {"member": "hydroxylated monoclinic ZrO₂(-111), with 4.5 bridging OH per nm²", "note": "1s of C in pyridine, bonded to H, N and C; counted from free pyridine's C bonded to H, N and C; its sort is unchecked against measurements", "r²SCAN": -0.62, "HSE06": -0.58, "PBEsol": -0.69}, {"member": "hydroxylated hexagonal La₂O₃(0001), with 10.0 OH per nm²", "note": "1s of C in pyridine, bonded to H, N and C; counted from free pyridine's C bonded to H, N and C; its own record has a doubt; its sort is unchecked against measurements. Its energy was slow to settle, as La₂O₃'s is without a hole too.", "r²SCAN": -1.11, "HSE06": -1.05, "PBEsol": -1.19}, {"member": "hydroxylated monoclinic HfO₂(-111), with 2.3 terminal OH and 2.3 bridging OH per nm²", "note": "1s of C in pyridine, bonded to H, N and C; counted from free pyridine's C bonded to H, N and C; its sort is unchecked against measurements", "r²SCAN": 0.02, "HSE06": 0.06, "PBEsol": -0.04}], "agreement": {"margin": 0.1, "all methods": {"on_each_member's_sign": {"agree": 3, "disagree": 0, "too_close_to_tell": 3}, "on_each_pair's_order": {"agree": 14, "disagree": 0, "too_close_to_tell": 1}}, "HSE06 against r²SCAN": {"on_each_member's_sign": {"agree": 4, "disagree": 0, "too_close_to_tell": 2}, "on_each_pair's_order": {"agree": 14, "disagree": 0, "too_close_to_tell": 1}, "mean_difference": 0.0667, "mean_absolute_difference_as_percent_of_the_mean_size": 11.3, "mean_absolute_difference_in_changes_between_members_as_percent_of_their_mean_size": 9.1}, "PBEsol against r²SCAN": {"on_each_member's_sign": {"agree": 4, "disagree": 0, "too_close_to_tell": 2}, "on_each_pair's_order": {"agree": 14, "disagree": 0, "too_close_to_tell": 1}, "mean_difference": -0.065, "mean_absolute_difference_as_percent_of_the_mean_size": 11.0, "mean_absolute_difference_in_changes_between_members_as_percent_of_their_mean_size": 2.0}}}, {"quantity": "shift from free pyridine's C bonded to H and 2 C, in eV", "methods_and_checks": ["Plane-wave PAW DFT in VASP 6.6.1, as the difference of total energies with and without a core hole, corrected on a surface for the hole's periodic images. Each functional takes the same structure, which r²SCAN+rVV10 in our DFT code relaxed, mostly from a learned potential's proposal. Each element's binding energies are tied to one measured line, so the functionals' agreement on their size shows little, and it's their changes between members that test them. The runs have a frozen core, and on our test molecules r²SCAN's 2p shifts of Al, Si, P and S were on average 6 to 7% larger than all-electron PySCF's, by up to 0.6 eV, and some metals' were off by as large a share or more. A small shift whose initial- and final-state parts nearly cancel can be off by a larger one. A member with unlike atoms of an element gives the sort that its note names. Unless the quantity names an element, that atom can be of another element from one member to the next, as the one that binds comes first. Outside metals each face has its own zero, its vacuum level, so a change of binding energy between faces includes that of their potentials, and spectra wouldn't show it as it stands. Members can differ in their site and coverage, and their own records have the known errors."], "members": [{"member": "α-cristobalite SiO₂(101) with 4.9 single silanols per nm²", "note": "1s of C in pyridine (which has no bond to the surface), bonded to H and 2 C; counted from free pyridine's C bonded to H and 2 C (the one at 290.70 eV in r²SCAN, 1.39 and 1.39 Å from its heavy neighbours); its sort is unchecked against measurements. Of its like atoms that share a line, only the one with the hole gives the shift. They differ in the gas, so a step to another member can include a change of atom.", "r²SCAN": 0.09, "HSE06": 0.08, "PBEsol": 0.04}, {"member": "hydroxylated anatase TiO₂(001), with 4.7 terminal OH per nm²", "note": "1s of C in pyridine, bonded to H and 2 C; counted from free pyridine's C bonded to H and 2 C (the one at 290.70 eV in r²SCAN, 1.39 and 1.39 Å from its heavy neighbours). Of its like atoms that share a line, only the one with the hole gives the shift. They differ in the gas, so a step to another member can include a change of atom.", "r²SCAN": -0.06, "HSE06": -0.02, "PBEsol": -0.13}, {"member": "hydroxylated wurtzite ZnO(0001), with 5.6 bridging OH per nm²", "note": "1s of C in pyridine, bonded to H and 2 C; counted from free pyridine's C bonded to H and 2 C (the one at 290.70 eV in r²SCAN, 1.39 and 1.39 Å from its heavy neighbours); its own record has a doubt. Its energy was slow to settle, probably as electrons drifted into a level that the hole pulls down, so every functional's value may include some or all of that transfer. Of its like atoms that share a line, only the one with the hole gives the shift. They differ in the gas, so a step to another member can include a change of atom.", "HSE06": -1.07, "PBEsol": -1.33}, {"member": "hydroxylated monoclinic ZrO₂(-111), with 4.5 bridging OH per nm²", "note": "1s of C in pyridine, bonded to H and 2 C; counted from free pyridine's C bonded to H and 2 C (the one at 290.70 eV in r²SCAN, 1.39 and 1.39 Å from its heavy neighbours); its sort is unchecked against measurements. Of its like atoms that share a line, only the one with the hole gives the shift. They differ in the gas, so a step to another member can include a change of atom.", "r²SCAN": -0.34, "HSE06": -0.32, "PBEsol": -0.41}, {"member": "hydroxylated hexagonal La₂O₃(0001), with 10.0 OH per nm²", "note": "1s of C in pyridine, bonded to H and 2 C; counted from free pyridine's C bonded to H and 2 C (the one at 290.70 eV in r²SCAN, 1.39 and 1.39 Å from its heavy neighbours); its own record has a doubt; its sort is unchecked against measurements. Its energy was slow to settle, as La₂O₃'s is without a hole too. Of its like atoms that share a line, only the one with the hole gives the shift. They differ in the gas, so a step to another member can include a change of atom.", "r²SCAN": -0.88, "HSE06": -0.82, "PBEsol": -0.95}, {"member": "hydroxylated monoclinic HfO₂(-111), with 2.3 terminal OH and 2.3 bridging OH per nm²", "note": "1s of C in pyridine, bonded to H and 2 C; counted from free pyridine's C bonded to H and 2 C (the one at 290.70 eV in r²SCAN, 1.39 and 1.39 Å from its heavy neighbours); its sort is unchecked against measurements. Of its like atoms that share a line, only the one with the hole gives the shift. They differ in the gas, so a step to another member can include a change of atom.", "r²SCAN": 0.08, "HSE06": 0.11, "PBEsol": 0.0}]}, {"quantity": "shift from the substrate's own line, of a surface atom that the species has changed, in eV", "methods_and_checks": ["Plane-wave PAW DFT in VASP 6.6.1, as the difference of total energies with and without a core hole, corrected on a surface for the hole's periodic images. Each functional takes the same structure, which r²SCAN+rVV10 in our DFT code relaxed, mostly from a learned potential's proposal. Each element's binding energies are tied to one measured line, so the functionals' agreement on their size shows little, and it's their changes between members that test them. The runs have a frozen core, and on our test molecules r²SCAN's 2p shifts of Al, Si, P and S were on average 6 to 7% larger than all-electron PySCF's, by up to 0.6 eV, and some metals' were off by as large a share or more. A small shift whose initial- and final-state parts nearly cancel can be off by a larger one. A member with unlike atoms of an element gives the sort that its note names. Unless the quantity names an element, that atom can be of another element from one member to the next, as the one that binds comes first. Outside metals each face has its own zero, its vacuum level, so a change of binding energy between faces includes that of their potentials, and spectra wouldn't show it as it stands. Members can differ in their site and coverage, and their own records have the known errors."], "members": [{"member": "hydroxylated anatase TiO₂(001), with 4.7 terminal OH per nm²", "note": "2p3/2 of surface Ti bonded to 5 O, and to N of the species", "r²SCAN": -0.08, "HSE06": -0.14, "PBEsol": -0.05}, {"member": "hydroxylated wurtzite ZnO(0001), with 5.6 bridging OH per nm²", "note": "2p3/2 of surface Zn bonded to 3 O, and to N of the species; its own record has a doubt. Its polar slab has a field that, by a PBEsol test of one ending, lowers the top's lines against the substrate's own by roughly 0.2 eV, which can be most of a shift.", "r²SCAN": 0.32, "HSE06": 0.38, "PBEsol": 0.27}, {"member": "hydroxylated monoclinic ZrO₂(-111), with 4.5 bridging OH per nm²", "note": "3d5/2 of surface Zr bonded to 6 O, and to N of the species; its sort is unchecked against measurements", "r²SCAN": -0.21, "HSE06": -0.22, "PBEsol": -0.2}, {"member": "hydroxylated monoclinic HfO₂(-111), with 2.3 terminal OH and 2.3 bridging OH per nm²", "note": "4f7/2 of surface Hf bonded to 6 O, and to N of the species; its sort is unchecked against measurements", "r²SCAN": 0.2, "HSE06": 0.22, "PBEsol": 0.19}], "agreement": {"margin": 0.1, "all methods": {"on_each_member's_sign": {"agree": 3, "disagree": 0, "too_close_to_tell": 1}, "on_each_pair's_order": {"agree": 4, "disagree": 0, "too_close_to_tell": 2}}, "HSE06 against r²SCAN": {"on_each_member's_sign": {"agree": 3, "disagree": 0, "too_close_to_tell": 1}, "on_each_pair's_order": {"agree": 5, "disagree": 0, "too_close_to_tell": 1}, "mean_difference": 0.0025, "mean_absolute_difference_as_percent_of_the_mean_size": 18.5, "mean_absolute_difference_in_changes_between_members_as_percent_of_their_mean_size": 20.9}, "PBEsol against r²SCAN": {"on_each_member's_sign": {"agree": 3, "disagree": 0, "too_close_to_tell": 1}, "on_each_pair's_order": {"agree": 5, "disagree": 0, "too_close_to_tell": 1}, "mean_difference": -0.005, "mean_absolute_difference_as_percent_of_the_mean_size": 12.3, "mean_absolute_difference_in_changes_between_members_as_percent_of_their_mean_size": 13.9}}}]}